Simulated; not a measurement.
{"formula": "Ag2CdSnSe2S2", "space_group": "Fmm2", "property": "band gap under pressure", "method": {"name": "r²SCAN+rVV10, from cells of slightly less and more volume with the shape and atoms relaxed, at 0 K", "program": "dft", "known_error": "In our tests of r²SCAN on nine mostly stiff crystals without moments, the gap's dE/d ln V was on average 1.0 eV from the measured one and its dE/dP 7 meV per GPa, though a soft crystal's error per GPa can be many times that."}, "notes": ["The remaining notes are on the crystal's structure and ground state.", "The ground state's two gaps alone don't show whether spin–orbit coupling has inverted the bands.", "r²SCAN+rVV10 puts Cu's and Ag's filled d levels too high, so such a compound's gap is typically 0.6 to 1.1 eV too narrow, and can close."], "caution": "Some of these results are doubtful; see the notes after them.", "values": {"gap_slope_with_pressure_meV_per_GPa": 20.5, "gap_slope_with_log_volume_eV": -1.17, "least_direct_gap_slope_with_log_volume_eV": -1.17, "hydrostatic_bulk_modulus_GPa": 56.8}, "structure": {"cell": {"a": 8.15, "b": 8.374, "c": 12.09}, "sites": [["Ag", "8b", 0.25, 0.25, 0], ["Cd", "4a", 0, 0, 0.2307], ["Sn", "4a", 0, 0, 0.7364], ["Se", "8c", 0, 0.2444, 0.8605], ["S", "8d", 0.2376, 0, 0.6143]], "relaxed_in": "r²SCAN+rVV10", "starting_structure": "a calculated one from the Open Quantum Materials Database"}, "ground_state": {"method": "r²SCAN+rVV10", "program": "dft", "energy_above_hull_meV_per_atom": 24, "band_gap_eV": 0.31, "band_gap_with_spin_orbit_eV": 0.29, "magnetic_order": "none"}, "notes_on_the_results": {"notes": ["With 1% less and more volume (steps of 0.01 in ln V), and the shape and atoms relaxed, the pressure changes by +0.58 and −0.55 GPa, which is a bulk modulus of 56.8 GPa. Each 1% of volume changes a by 0.38%, b by 0.30% and c by 0.32%.", "The r²SCAN+rVV10 gap changes by +12 meV when squeezed and by −11 meV when stretched, so dE/d ln V is −1.17 eV and dE/dP is 20.5 meV per GPa.", "The gap stays direct, so the least direct gap has nearly the same slope.", "Spin–orbit coupling may invert the bands, and these values, which leave it out, could then be far off."]}, "run_times": {"this_property": ["r²SCAN+rVV10 relaxation in a fixed cell, 6 runs (8 atoms, 180 k-points): from 15 s (1 step) to 85 s (5 steps) on 16 vCPUs (AMD EPYC), summing to 3.8 min.", "r²SCAN+rVV10 single point with band energies, 3 runs (8 atoms, 128 k-points, bands at 33 k-points): 17 to 18 s each on 4 vCPUs (AMD EPYC), summing to 52 s.", "Together these used 64 vCPU-minutes."]}}